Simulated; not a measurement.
{"formula": "CaSc2TiO6", "space_group": "R3", "property": "point defect", "of": {"defect": "Ti on Sc's site", "site": ["Sc", "3a", 0, 0, 0.2195]}, "method": {"name": "DD-RSH-CAM supercell at one k-point, with the atoms held where r²SCAN left them after a search in PBEsol, and corrected for its size", "program": "Our DFT code for the hybrid's energies, with VASP 6.6.1 for the search and the defect's orbitals, our DFT code for the band gap and the permittivities, and pydefect 0.10.1 for the correction", "known_error": "This sort of defect wasn't checked systematically, but donors' levels deeper than 0.1 eV were 0.4 eV from measured ones on average, and anion vacancies' 0.2 eV. Those checks against measurement, and any on this hybrid's levels in the notes, took its energies from VASP, and weren't repeated with our DFT code's, which are used here."}, "notes": ["Charges from +1 to −1 were calculated, in a supercell of 60 atoms whose images lie 9.5 Å apart. There, at one mean-value k-point, away from Γ, VASP relaxed eleven defect structures with PBEsol, and then, with r²SCAN, the best at each charge that the defect held. A relaxation stops, often at its first step in the second functional, once it is predicted to gain under 4 meV more in the first or 8 meV in the second, and that gain is counted. One that runs out of steps may have up to 50 meV left. The size correction (after Kumagai and Oba) uses a static permittivity of 21 to 22 by axis. Of two sites it is on the one that is lowest at a charge of +1, by 0.49 eV in PBEsol. Its other charges were started only there, and on another site its levels may differ.", "Where Ti has a partly filled d or f shell, its levels are less sure, since its structures and spins come from semilocal functionals, and a hybrid too can misplace such a shell.", "Only the nearest neighbours are listed, so longer bonds may be left out.", "The remaining notes are on the crystal's structure and ground state.", "In a wide-gap oxide of Ti, V, Nb, Ta, Mo or W, the gap in r²SCAN is typically 0 to 15% below the measured edge of absorption, by our tests."], "caution": "Some of these results are doubtful; see the notes after them.", "values": {"host_band_gap_eV": 6.64, "stable_charges": [1, 0], "further_charges_may_be_stable": true, "transition_levels": [{"charges": "+1/0", "above_valence_band_eV": 4.83, "below_conduction_band_eV": 1.82}]}, "structure": {"cell": {"a": 5.356, "c": 14.302}, "sites": [["Ca", "3a", 0, 0, 0], ["Sc", "3a", 0, 0, 0.2195], ["Sc", "3a", 0, 0, 0.7236], ["Ti", "3a", 0, 0, 0.5177], ["O", "9b", 0.0182, 0.3345, 0.1246], ["O", "9b", 0.0786, 0.7088, 0.2828]], "relaxed_in": "r²SCAN", "starting_structure": "a calculated one from the Alexandria database"}, "ground_state": {"method": "r²SCAN", "program": "our DFT code", "energy_above_hull_meV_per_atom": 74, "magnetic_order": "none"}, "notes_on_the_results": {"notes": ["VASP then ran DD-RSH-CAM on three of the defect's structures and on the perfect cell, with the atoms held. Those are the states that were stable in r²SCAN or might become so, with any other spin that lay lowest in PBEsol but that neither of the two could hold, and the hybrid hasn't tested any other charge. The valence-band top is the perfect cell's highest level, moved by r²SCAN's step from its k-point to the true top, and the gap of 6.6 eV is DD-RSH-CAM's by our DFT code. DD-RSH-CAM's share of exact exchange falls from 100% at short range to 22% at long range, which is the inverse of the crystal's electronic permittivity, and is half way between at 0.3 Å. Where a band edge is made of d levels whose shell isn't full, DD-RSH-CAM's gap can be far too wide: by 1 to 3 eV in the monoxides from MnO to NiO (Liu et al., 2020, J. Phys.: Condens. Matter 32, 015502). In our tests it is 0.7 eV too wide in TiO₂, whose shell is empty, and in LiCoO₂, whose cobalt has no moment, it is 6.5 eV where HSE06 gives 4.2. Our DFT code then ran each of VASP's DD-RSH-CAM supercells again, with its own PAW files, starting from VASP's spins, and sought no other spin. The hybrid's energies and forces, the potentials for its size corrections and the perfect cell's levels are all our DFT code's. VASP's runs give only the shapes and heights of the defect's orbitals, which decide whether a state counts, and the atoms' shares of the spin.", "The study in r²SCAN has these doubts. At a charge of −1, but for the move of the conduction-band bottom to HSE06's, electrons are bound hardly more deeply than in the perfect crystal, if at all, and may lie on the host. So that charge isn't counted. Whether a charge more negative than 0 is stable isn't known, since that turns on an energy that this method can't give. The hybrid ran only on its structures, so a level beside a charge of −1 isn't settled here either.", "As the Fermi level rises through the gap, the defect's charge goes from +1 to 0. (+1/0) lies 4.83 eV above the valence-band top and 1.82 eV below the conduction-band bottom. No negative state was found to be stable in the gap (though the crossing (0/−1) lies only 0.43 eV inside the conduction band).", "Counting from the valence-band top, the study from r²SCAN's energies, in HSE06's gap of 5.2 eV, has (+1/0) at 4.21 eV; (0/−1) at 4.81 eV. That puts (+1/0) 1.00 eV and (0/−1) 0.40 eV below HSE06's conduction-band bottom. Not all of that study's levels are settled.", "At a charge of +1, it has 6 O at 1.87 to 2.15 Å, where Sc had 6 O at 2.02 to 2.21 Å. At a charge of 0, with one unpaired electron and 95% of the atoms' spin on one Ti, it has 6 O at 1.93 to 2.15 Å, where Sc had 6 O at 2.02 to 2.21 Å.", "At a charge of 0, DD-RSH-CAM leaves a force of 1.2 eV/Å, net of any in the perfect cell, on an atom, so that state might gain up to some tenths of an eV by relaxing."]}, "run_times": {"this_property": ["Our DFT code, r²SCAN DFPT permittivity and Born charges with their ground state (10 atoms, 98 k-points, further k-points of its own for the field's response): 5 s on 16 vCPUs (AMD EPYC).", "Our DFT code, RPA@r²SCAN dielectric matrix at one q-point with its ground state (10 atoms, 4 k-points, 1,063 empty bands, 150 eV screening cutoff): 12 s on 16 vCPUs (Intel Xeon).", "Our DFT code, DD-RSH-CAM single point (10 atoms, 50 k-points): 11 s on 16 vCPUs (AMD EPYC).", "Our DFT code, DD-RSH-CAM's screened stand-in single point with band energies (10 atoms, 50 k-points, bands at 3 k-points): 86 s on 16 vCPUs (Intel Xeon).", "Our DFT code, r²SCAN single point (10 atoms, 98 k-points): 8 s on 4 vCPUs (Intel Xeon).", "Our DFT code, HSE06 single point with band energies (10 atoms, 50 k-points, bands at 3 k-points): 33 s on 16 vCPUs (AMD EPYC).", "Our DFT code, r²SCAN single point with band energies (10 atoms, 196 k-points, bands at 4 k-points): 16 s on 4 vCPUs (AMD EPYC).", "Our DFT code, r²SCAN DFPT Γ-point phonons, permittivity and Born charges with their ground state (10 atoms, 98 k-points, further k-points of its own for the field's response): 20 s on 16 vCPUs (AMD EPYC).", "pydefect, finite-size charge corrections, 15 runs: 2 to 3 s each on 4 vCPUs (AMD EPYC), summing to 31 s.", "Our DFT code, DD-RSH-CAM single point of a supercell, 4 runs (60 atoms, 1 k-point): from 78 s to 12 min (spin-polarised) on 4 vCPUs (Intel Xeon), summing to 18 min.", "Its runs, timed or not, include those on the perfect crystal, and the semilocal search for the defect's structures."]}}